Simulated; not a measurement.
{"material": "amorphous SiO₂/largely crystalline HfO₂ with an oxide layer of 75% Ga and 25% Pr", "family": "dipole layers between amorphous silica and largely crystalline hafnia", "design": {"dopant": "Ga", "codopant": "Pr", "share": 25}, "added_cations_1e14_per_cm2": {"Ga": 5.44, "Pr": 1.81}, "method": "Learned potentials made this structure. NEP89 quenched the two films, and PET-MAD relaxed them, and then, with every mass set to 25 u, melted the middle of the stack at 5000 K, held it at 3200 K for 4.5 ps, cooled it to 1400 K in 9 ps and then to 100 K, and relaxed it. r²SCAN in our DFT code at 500 eV (PAW, Γ point, dipole correction) then relaxed it for up to 12 steps, towards 0.12 eV/Å. Atoms tagged 0 stayed where the potentials put them, and those tagged 2 moved as one body. The undoped stacks' and crystalline oxides' values were calculated beforehand in our DFT code, with the same PAW files. A threshold shift is the vacuum step of a blank, which is the same stack with a layer of HfO₂, less this stack's. The learned potential is poor for open 4f shells, so it melted La in place of Pr, and only the DFT relaxation tells the two apart. There Pr is trivalent, with its 4f electrons held in the core, so their levels are left out of the gap.", "check_against_measurements": "This method missed its check: for six elements, differences between mean shifts were 0.32 V off, where 0.25 was allowed and predicting no change gives 0.44. That supports a large change's direction, and not its size. The other quantities are unchecked. No measured shift was compared for Ga. No measured shift was compared for Pr.", "limits": "There is no silicon channel, gate metal or fixed charge, and the layer was put at the interface by hand. The potentials have no explicit long-range electrostatics. PET-MAD's energies favour large dipoles more than r²SCAN's do, so it probably exaggerates differences between layers. The slab's free faces can set its gap. The melt's height is fixed by an assumed volume for each oxide, which the added thickness mostly repeats.", "note": "This is one small glass. Its step scatters from glass to glass by 0.6 to 1.2 V, depending on the layer, so only the mean of many is a prediction. A state's shares are as our DFT code divides it among the atoms, and another division would give other shares.", "caution": "Some of these results are doubtful; see the notes after them.", "zero_of_the_shifts": "The blank only adds HfO₂ to HfO₂, which should shift nothing, yet its vacuum step lies 0.26 ± 0.05 V from that of the stack with no layer, for an unknown cause. So the zero of these shifts is unsure by about that much, and those from the blank were mostly more negative than the measured ones. This layer's mean shift is negative from the blank and positive from the stack with no layer, so the calculation doesn't show which way it moves a threshold.", "threshold_shift_of_all_cells_V": {"mean": -0.034, "standard_error": 0.068, "cells": 127, "mean_from_the_stack_with_no_layer": 0.227}, "r2SCAN": {"vacuum_step_hafnia_less_silica_eV": -1.552, "slab_gap_eV": 4.186, "highest_filled_state_shares": {"O": 0.95, "Si": 0.0, "Hf": 0.01, "Ga": 0.04, "Pr": 0.0}, "lowest_empty_state_shares": {"O": 0.56, "Si": 0.03, "Hf": 0.16, "Ga": 0.24, "Pr": 0.01}, "threshold_shift_V": 0.804, "largest_force_left_eV_per_angstrom": 0.109, "dopants": {"Ga": {"effective_coordination_number": 4.1, "oxygen_bond_angstrom": 1.877, "share_of_its_oxygens_on_Si": 0.37, "share_of_its_oxygens_on_Hf": 0.74}, "Pr": {"effective_coordination_number": 6.33, "oxygen_bond_angstrom": 2.471, "share_of_its_oxygens_on_Si": 0.31, "share_of_its_oxygens_on_Hf": 0.69}}, "Si_O_Si_bridges": 43, "oxygens_on_one_Si": 10, "O_O_bonds": 0}, "structure_from_the_learned_potentials": {"cell_angstrom": [10.5, 10.5, 28.0], "elements": "O Si Si O Si Si O O O O O O O O Si Si O Si O O Si O Si O O O O O O O O O Si Si Si Si O Si O O O O O O O O O Si Si Si O O Si O Si Si Si O O Si O Si O O O O O O O O Si O O O O Hf O Hf Hf O O Hf O O Hf O O O O O O O O O Hf O O O O Hf Hf O Hf Hf Hf O O Hf O Hf O O Hf Hf Hf O Hf O Hf Hf O Hf O O O O O O O O O O O O Hf O O Hf O O Hf Hf O O O O Ga Ga Ga Pr O O O O Pr Ga O Ga O Ga O O O O", "tags": "00111101010010011110101010000111100000111001111110000100010111100000100121211221211121122222111212121221122221222221121211111112212111122221121211111111111111111111", "positions_angstrom": [[3.792, 8.636, 7.484], [7.759, 6.128, 5.751], [9.932, 1.269, 9.336], [6.275, 9.159, 12.132], [0.252, 8.7, 8.857], [2.297, 9.568, 10.941], [2.529, 9.743, 5.555], [4.454, 5.004, 9.681], [0.84, 8.974, 7.358], [9.765, 7.391, 8.83], [9.82, 1.981, 7.887], [0.315, 0.647, 5.867], [1.481, 8.556, 9.952], [5.934, 2.507, 5.461], [5.158, 8.145, 8.225], [7.019, 9.932, 13.365], [8.202, 3.37, 11.951], [3.146, 1.336, 8.854], [7.811, 8.942, 14.31], [5.305, 6.587, 7.843], [1.704, 3.135, 10.678], [7.894, 6.068, 7.362], [5.558, 4.161, 10.553], [7.062, 10.428, 5.415], [6.21, 2.909, 9.692], [6.581, 5.103, 5.303], [7.075, 1.338, 7.613], [5.059, 8.904, 5.178], [7.426, 7.683, 5.342], [5.217, 8.327, 9.798], [1.362, 10.166, 12.099], [5.886, 0.321, 10.135], [8.362, 4.852, 11.183], [0.003, 4.905, 5.89], [1.467, 10.311, 6.64], [2.9, 5.617, 5.684], [6.392, 8.9, 7.483], [5.436, 4.038, 5.768], [1.469, 0.194, 15.232], [4.825, 3.621, 11.843], [8.646, 1.423, 10.32], [0.161, 3.307, 5.737], [8.515, 2.015, 5.564], [6.771, 5.193, 11.003], [9.396, 5.596, 12.201], [0.545, 2.082, 10.191], [2.837, 2.793, 9.525], [8.65, 1.792, 11.902], [6.058, 1.481, 8.932], [7.073, 1.446, 5.994], [10.377, 5.223, 7.489], [4.625, 1.343, 8.192], [3.629, 8.592, 5.848], [8.904, 4.957, 9.646], [6.535, 8.962, 5.844], [9.963, 1.967, 6.267], [4.356, 5.309, 8.108], [2.175, 2.599, 12.167], [9.2, 5.596, 5.169], [5.92, 1.599, 15.054], [2.995, 0.23, 10.028], [5.304, 9.489, 10.908], [10.08, 10.151, 9.234], [1.372, 5.433, 5.216], [4.016, 4.548, 5.097], [2.956, 5.472, 7.31], [5.168, 4.098, 7.384], [2.117, 0.875, 7.713], [1.293, 4.658, 10.917], [3.246, 7.139, 5.276], [9.157, 5.873, 8.342], [4.61, 1.251, 16.069], [4.178, 7.381, 22.903], [3.475, 4.257, 14.332], [0.68, 10.195, 22.858], [5.95, 9.981, 18.776], [4.159, 8.935, 19.256], [0.68, 3.575, 21.368], [4.18, 8.827, 21.381], [7.366, 1.842, 15.732], [5.932, 4.99, 20.886], [2.313, 5.201, 18.706], [4.302, 6.274, 18.62], [5.756, 8.852, 17.137], [4.179, 3.574, 21.37], [1.896, 7.25, 12.53], [5.885, 3.466, 17.418], [5.931, 10.24, 20.896], [0.679, 4.941, 22.843], [7.677, 10.194, 22.858], [7.682, 4.942, 22.843], [2.43, 4.989, 20.887], [7.766, 3.763, 19.242], [7.516, 6.142, 18.292], [2.634, 10.28, 18.83], [7.677, 2.137, 22.899], [3.339, 1.151, 13.711], [7.677, 7.382, 22.902], [7.451, 0.859, 18.559], [5.928, 6.237, 22.473], [5.413, 5.218, 14.44], [4.177, 2.135, 22.901], [0.68, 8.829, 21.383], [1.268, 1.159, 13.38], [7.89, 2.546, 17.543], [2.43, 2.46, 21.086], [9.43, 7.714, 21.092], [7.679, 8.828, 21.382], [9.428, 10.241, 20.902], [5.952, 5.066, 18.754], [5.928, 7.714, 21.09], [2.428, 10.241, 20.899], [9.428, 6.236, 22.473], [9.428, 0.993, 22.482], [2.429, 6.236, 22.473], [3.688, 8.639, 14.894], [9.473, 5.204, 18.56], [0.679, 2.137, 22.898], [9.24, 10.189, 18.708], [5.928, 0.99, 22.48], [0.666, 6.543, 19.095], [0.684, 7.801, 17.56], [2.631, 3.985, 17.005], [9.764, 1.314, 17.536], [0.674, 4.004, 19.15], [7.396, 5.443, 14.707], [2.476, 9.071, 17.259], [9.428, 2.462, 21.088], [4.183, 10.193, 22.855], [9.181, 3.934, 16.961], [4.18, 4.94, 22.844], [5.19, 6.292, 16.081], [2.247, 6.542, 17.027], [2.18, 1.411, 17.716], [4.065, 7.643, 17.074], [9.43, 4.989, 20.886], [5.927, 2.461, 21.087], [7.678, 3.576, 21.369], [2.43, 7.715, 21.091], [4.013, 3.786, 19.255], [3.993, 2.548, 17.644], [2.429, 0.992, 22.481], [7.674, 8.967, 19.292], [0.679, 7.381, 22.902], [4.425, 0.94, 18.802], [9.963, 1.875, 12.862], [1.923, 4.289, 15.278], [3.406, 10.431, 15.12], [3.899, 2.843, 13.157], [9.174, 4.073, 14.427], [3.771, 9.136, 11.675], [7.748, 0.718, 12.663], [5.851, 0.214, 14.218], [9.523, 9.001, 17.178], [7.72, 7.511, 16.131], [0.784, 1.454, 16.505], [9.831, 6.441, 16.908], [0.877, 5.76, 12.366], [4.873, 6.584, 13.228], [3.485, 7.724, 13.24], [5.61, 2.948, 14.226], [0.861, 2.701, 15.138], [0.721, 5.163, 14.179], [0.692, 9.373, 19.174]]}, "structure_after_r2SCAN": {"cell_angstrom": [10.5, 10.5, 28.0], "elements": "O Si Si O Si Si O O O O O O O O Si Si O Si O O Si O Si O O O O O O O O O Si Si Si Si O Si O O O O O O O O O Si Si Si O O Si O Si Si Si O O Si O Si O O O O O O O O Si O O O O Hf O Hf Hf O O Hf O O Hf O O O O O O O O O Hf O O O O Hf Hf O Hf Hf Hf O O Hf O Hf O O Hf Hf Hf O Hf O Hf Hf O Hf O O O O O O O O O O O O Hf O O Hf O O Hf Hf O O O O Ga Ga Ga Pr O O O O Pr Ga O Ga O Ga O O O O", "tags": "00111101010010011110101010000111100000111001111110000100010111100000100121211221211121122222111212121221122221222221121211111112212111122221121211111111111111111111", "positions_angstrom": [[3.792, 8.636, 7.484], [7.759, 6.128, 5.751], [9.904, 1.237, 9.313], [6.382, 9.005, 11.944], [0.249, 8.688, 8.846], [2.286, 9.576, 10.892], [2.529, 9.743, 5.555], [4.411, 5.0, 9.68], [0.84, 8.974, 7.358], [9.76, 7.379, 8.844], [9.82, 1.981, 7.887], [0.315, 0.647, 5.867], [1.517, 8.558, 9.879], [5.934, 2.507, 5.461], [5.158, 8.145, 8.225], [7.053, 9.778, 13.206], [8.115, 3.351, 11.894], [3.146, 1.338, 8.838], [7.86, 8.813, 14.149], [5.305, 6.587, 7.843], [1.657, 3.127, 10.58], [7.894, 6.068, 7.362], [5.541, 4.199, 10.536], [7.062, 10.428, 5.415], [6.147, 2.897, 9.728], [6.581, 5.103, 5.303], [7.075, 1.338, 7.613], [5.059, 8.904, 5.178], [7.426, 7.683, 5.342], [5.169, 8.29, 9.784], [1.287, 10.151, 11.998], [5.877, 0.302, 10.112], [8.329, 4.83, 11.126], [0.003, 4.905, 5.89], [1.467, 10.311, 6.64], [2.9, 5.617, 5.684], [6.392, 8.9, 7.483], [5.436, 4.038, 5.768], [1.436, 0.073, 15.017], [4.866, 3.783, 11.925], [8.592, 1.429, 10.253], [0.161, 3.307, 5.737], [8.515, 2.015, 5.564], [6.756, 5.23, 10.948], [9.384, 5.568, 12.102], [0.532, 2.018, 10.166], [2.819, 2.804, 9.465], [8.569, 1.772, 11.839], [6.053, 1.476, 8.928], [7.073, 1.446, 5.994], [10.377, 5.223, 7.489], [4.625, 1.343, 8.192], [3.629, 8.592, 5.848], [8.869, 4.901, 9.591], [6.535, 8.962, 5.844], [9.963, 1.967, 6.267], [4.356, 5.309, 8.108], [2.14, 2.621, 12.072], [9.2, 5.596, 5.169], [5.827, 1.316, 14.812], [3.01, 0.253, 10.025], [5.308, 9.456, 10.864], [10.046, 10.122, 9.223], [1.372, 5.433, 5.216], [4.016, 4.548, 5.097], [2.956, 5.472, 7.31], [5.168, 4.098, 7.384], [2.117, 0.875, 7.713], [1.221, 4.644, 10.748], [3.246, 7.139, 5.276], [9.157, 5.873, 8.342], [4.528, 0.932, 15.818], [4.076, 7.003, 22.579], [3.469, 4.182, 14.186], [0.579, 9.817, 22.534], [5.852, 9.591, 18.47], [4.067, 8.539, 18.945], [0.578, 3.197, 21.044], [4.079, 8.449, 21.057], [7.275, 1.468, 15.484], [5.83, 4.612, 20.562], [2.225, 4.79, 18.408], [4.167, 5.885, 18.187], [5.661, 8.474, 16.817], [4.078, 3.196, 21.046], [1.847, 7.221, 12.332], [5.802, 3.092, 17.156], [5.83, 9.862, 20.572], [0.578, 4.562, 22.519], [7.576, 9.816, 22.533], [7.58, 4.563, 22.519], [2.328, 4.611, 20.563], [7.676, 3.41, 18.933], [7.417, 5.776, 17.964], [2.513, 9.833, 18.51], [7.576, 1.759, 22.575], [3.284, 1.008, 13.461], [7.576, 7.003, 22.578], [7.356, 0.456, 18.247], [5.827, 5.858, 22.149], [5.425, 5.012, 13.92], [4.076, 1.757, 22.577], [0.578, 8.45, 21.059], [1.202, 1.162, 13.267], [7.8, 2.15, 17.267], [2.329, 2.082, 20.762], [9.328, 7.336, 20.767], [7.578, 8.45, 21.058], [9.327, 9.862, 20.577], [5.848, 4.702, 18.436], [5.827, 7.336, 20.766], [2.327, 9.863, 20.575], [9.327, 5.857, 22.149], [9.326, 0.615, 22.158], [2.328, 5.858, 22.149], [3.615, 8.429, 14.655], [9.35, 4.832, 18.218], [0.578, 1.759, 22.574], [9.157, 9.786, 18.38], [5.827, 0.611, 22.156], [0.598, 6.165, 18.656], [0.56, 7.385, 17.11], [2.592, 3.564, 16.811], [9.686, 0.957, 17.281], [0.572, 3.622, 18.838], [7.36, 5.264, 14.364], [2.336, 8.568, 16.964], [9.327, 2.084, 20.763], [4.082, 9.815, 22.531], [9.097, 3.533, 16.68], [4.079, 4.562, 22.519], [5.148, 6.028, 15.636], [2.094, 6.017, 16.426], [2.087, 1.039, 17.524], [4.009, 7.282, 16.644], [9.329, 4.611, 20.562], [5.826, 2.083, 20.763], [7.577, 3.198, 21.044], [2.328, 7.337, 20.767], [3.957, 3.436, 18.986], [3.929, 2.153, 17.418], [2.328, 0.613, 22.157], [7.58, 8.578, 18.971], [0.578, 7.003, 22.578], [4.326, 0.517, 18.52], [9.887, 1.897, 12.78], [1.97, 4.415, 15.195], [3.33, 10.224, 14.805], [3.832, 2.738, 13.043], [9.282, 3.998, 14.284], [3.768, 9.139, 11.632], [7.714, 0.648, 12.578], [5.749, -0.055, 13.954], [9.415, 8.584, 16.851], [7.578, 7.181, 15.799], [0.727, 1.34, 16.322], [9.698, 6.004, 16.477], [0.829, 5.736, 12.196], [4.882, 6.517, 12.863], [3.476, 7.593, 12.968], [5.526, 2.684, 14.039], [0.846, 2.629, 14.997], [0.758, 5.08, 13.946], [0.58, 8.962, 18.847]]}, "notes_on_the_results": {"known_limit": "Where our DFT code holds a lanthanide's 4f shell in the core, it uses pslibrary's PAW files with an added f projector. That projector was set by agreement with VASP, so a repeat in VASP isn't wholly independent. "}, "run_times": ["melt and quench of 2 cells with the learned potential PET-MAD, 64 runs (164 atoms): 2,189 to 5,315 s each on 4 vCPUs (AMD EPYC, Intel Xeon).", "r²SCAN relaxation in our DFT code, 127 runs (164 atoms): 112 to 1,288 s each on 16 vCPUs (AMD EPYC, Intel Xeon).", "HSE06 single point in our DFT code, 4 runs (164 atoms): 423 to 804 s each on 16 vCPUs (AMD EPYC, Intel Xeon).", "r²SCAN relaxation in our DFT code (164 atoms): 599 s on 16 vCPUs (AMD EPYC)."]}